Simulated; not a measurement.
{"formula": "Sc2Ir5Si3", "space_group": "Cmc2_1", "property": "plasma frequency and Fermi velocity", "method": {"name": "r²SCAN", "program": "The DFT code and BoltzTraP2 26.3.1", "known_error": "In our tests on 28 metals, its plasma frequencies missed the measured ones by 13% in the median and were mostly too high, most of all in the magnets Fe and FeSn, at 1.7 and 2.6 times the measured."}, "notes": ["BoltzTraP2 interpolated the bands from 330 irreducible k-points. The sums over the Fermi surface are at 300 K, without spin–orbit coupling. The plasma frequency is Drude's, unscreened. All electrons are taken to have one mean free path λ, which isn't calculated. Correlations that make electrons heavier are left out."], "values": {"plasma_frequency_eV": 2.01, "rms_fermi_velocity_1e5_m_per_s": 3.43, "resistivity_times_mean_free_path_1e-16_ohm_m2": 44.0, "lowest_plasma_frequency_eV": 0.84, "highest_plasma_frequency_eV": 2.62, "resistivity_times_mean_free_path_along_best_axis_1e-16_ohm_m2": 27.4, "resistivity_times_mean_free_path_along_worst_axis_1e-16_ohm_m2": 211}, "structure": {"cell": {"a": 3.954, "b": 23.232, "c": 6.483}, "sites": [["Sc", "4a", 0, 0.0215, 0], ["Sc", "4a", 0, 0.3255, 0.0201], ["Ir", "4a", 0, 0.0976, 0.3521], ["Ir", "4a", 0, 0.2074, 0.2378], ["Ir", "4a", 0, 0.2068, 0.8264], ["Ir", "4a", 0, 0.3696, 0.5388], ["Ir", "4a", 0, 0.4443, 0.1602], ["Si", "4a", 0, 0.1099, 0.7366], ["Si", "4a", 0, 0.2669, 0.531], ["Si", "4a", 0, 0.4571, 0.7905]], "relaxed_in": "r²SCAN", "starting_structure": "a calculated one from the Alexandria database"}, "ground_state": {"method": "r²SCAN", "program": "dft", "energy_above_hull_meV_per_atom": 61, "magnetic_order": "none"}, "notes_on_the_results": {"notes": ["The plasma frequency is 2.62 eV along c, 2.14 along a and 0.84 along b, with a root mean square of 2.01. On their own k-mesh, these sums have 0.20 states per eV and atom at the Fermi level.", "The resistivity times λ is 27.4 × 10⁻¹⁶ Ω m² along c, 37.0 along a and 211 along b, with a harmonic mean of 44.0."]}, "run_times": {"this_property": ["r²SCAN single point with band energies, 5 runs (20 atoms, 144 k-points): from 39 s (bands at 62 k-points) to 1.8 min (bands at 320 k-points) on 16 vCPUs, summing to 5.5 min.", "BoltzTraP2, band interpolation and Boltzmann transport, 3 runs (20 atoms, 8 bands): from 2 s (62 irreducible k-points) to 3 s (330 irreducible k-points) on 4 vCPUs (AMD EPYC), summing to 7 s.", "Together these used 89 vCPU-minutes."]}}